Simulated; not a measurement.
{"series": "Metals through monolayer 1H-MoS₂ with O in place of one S of the upper face", "what_changes": "the metal", "about": "These values are gathered from the members' own records, and the series may have further members that aren't given here. A pair of members is compared in the methods that have both. The methods disagree on it if two put it in opposite orders, each by more than any stated margin, and it's otherwise too close to tell if one is within that margin. Signs are counted likewise. A percentage is null where the mean size is within the margin. Agreement between methods doesn't show that they're right.", "quantities": [{"quantity": "the barrier for one neutral atom to pass through, from where it lands on the upper face (0 where it falls into the opening; a low one can hide a deep trap, as it leaves out the energy to get away), in eV", "methods_and_checks": ["Plane-wave PAW DFT in our DFT code, on a neutral, free-standing sheet. r²SCAN+rVV10 (in TaS₂ and NbS₂, rev-vdW-DF2) relaxed the minima and paths, which the learned potential PET-MAD-S 1.6 proposed, and the other functionals are single points at its structures. The barriers are unchecked, as we found no measured one for a metal's passage through a known opening. Against related measurements, mostly on supported sheets or bulk crystals, r²SCAN+rVV10 missed two of our marks. Taking a top under the free atom's energy plus 0.3 eV as passable, it gave 4 of 5 reported outcomes (3 of them inferred with DFT's help), but not the only one that was blocked, Au at bilayer silica. For K on graphene it gave a binding 46% (0.46 eV) stronger, and a height just over 7% lower, than those on graphite, against marks of 25% and 7%. It met our marks on 6 bond lengths in graphene's holes (1.2% off on average; 4 are EXAFS fits of N-doped carbon powders) and on adatoms' sites and magnetism (5 of 6 right, but not Co's site). The search can miss a lower path or minimum. A second one, with other random starts and twice the effort, moved 5 of 58 random cases' barriers by over 0.1 eV: one down by 0.4 eV (53%), and four up by 8 to 14%. Another learned potential led DFT to a barrier over 0.1 eV lower in 2 of 27 (by 4 to 5%), and to such a deeper minimum in 1 of 28 (by 7% of its binding). Cells about twice as large moved 10 barriers by 0.05 eV on average (1.5% of their mean, but 45% of the smallest), and their binding energies by up to 7%, though the cases that depend most on the k-mesh weren't among them. In 4 cases VASP, on the same structures, differed by up to 0.02 eV in the barrier (at most 8%) and up to 0.13 eV in the binding energy (29% of that one)."], "members": [{"member": "Li", "r²SCAN+rVV10": 4.99, "HSE06+rVV10": 4.69, "rev-vdW-DF2": 5.12, "RPBE": 4.99}, {"member": "Na", "r²SCAN+rVV10": 7.76, "HSE06+rVV10": 7.45, "rev-vdW-DF2": 7.64, "RPBE": 7.75}, {"member": "Al", "r²SCAN+rVV10": 4.03, "HSE06+rVV10": 3.9, "rev-vdW-DF2": 4.34, "RPBE": 4.07}, {"member": "K", "r²SCAN+rVV10": 10.25, "HSE06+rVV10": 9.7, "rev-vdW-DF2": 9.96, "RPBE": 10.42}, {"member": "Ca", "note": "In r²SCAN+rVV10 the cell's moment is 2 μB at the upper landing and 0 at the top, so the barrier assumes that the spin changes freely on the way. The finer k-mesh moved r²SCAN+rVV10's binding energy from 2.92 to 2.66 eV, so it probably depends on the cell's size too. On that mesh the guest leaves a band partly filled, which at this coverage costs an energy that a lone atom wouldn't pay.", "r²SCAN+rVV10": 6.48, "HSE06+rVV10": 6.11, "rev-vdW-DF2": 6.12, "RPBE": 6.35}, {"member": "Ti", "note": "In r²SCAN+rVV10 the cell's moment is 2 μB at the upper landing and 0 at the top, so the barrier assumes that the spin changes freely on the way.", "r²SCAN+rVV10": 2.68, "HSE06+rVV10": 2.29, "rev-vdW-DF2": 2.67, "RPBE": 2.86}, {"member": "V", "note": "In r²SCAN+rVV10 the cell's moment is 3 μB at the upper landing and 1 at the top, so the barrier assumes that the spin changes freely on the way.", "r²SCAN+rVV10": 2.48, "HSE06+rVV10": 2.67, "rev-vdW-DF2": 2.17, "RPBE": 2.45}, {"member": "Cr", "note": "In r²SCAN+rVV10 the cell's moment is 6 μB at the upper landing and 0 at the top, so the barrier assumes that the spin changes freely on the way. The path crosses the sheet about 3.6 Å from the defect's middle, and so beside the opening.", "r²SCAN+rVV10": 3.21, "HSE06+rVV10": 3.61, "rev-vdW-DF2": 2.35, "RPBE": 2.66}, {"member": "Fe", "r²SCAN+rVV10": 2.79, "HSE06+rVV10": 3.0, "rev-vdW-DF2": 2.54, "RPBE": 2.87}, {"member": "Ni", "r²SCAN+rVV10": 3.7, "HSE06+rVV10": 3.63, "rev-vdW-DF2": 3.73, "RPBE": 3.98}, {"member": "Cu", "r²SCAN+rVV10": 4.31, "HSE06+rVV10": 4.17, "rev-vdW-DF2": 4.41, "RPBE": 4.61}, {"member": "Zn", "r²SCAN+rVV10": 5.2, "HSE06+rVV10": 4.89, "rev-vdW-DF2": 5.61, "RPBE": 5.83}, {"member": "Ga", "r²SCAN+rVV10": 5.32, "HSE06+rVV10": 5.17, "rev-vdW-DF2": 5.49, "RPBE": 5.32}, {"member": "Sr", "note": "In r²SCAN+rVV10 the cell's moment is 2 μB at the upper landing and 0 at the top, so the barrier assumes that the spin changes freely on the way. The finer k-mesh moved r²SCAN+rVV10's binding energy from 3.05 to 2.78 eV, so it probably depends on the cell's size too. On that mesh the guest leaves a band partly filled, which at this coverage costs an energy that a lone atom wouldn't pay.", "r²SCAN+rVV10": 8.17, "HSE06+rVV10": 7.56, "rev-vdW-DF2": 7.72, "RPBE": 8.04}, {"member": "Y", "r²SCAN+rVV10": 4.93, "HSE06+rVV10": 4.4, "rev-vdW-DF2": 4.92, "RPBE": 5.12}, {"member": "Zr", "note": "On the way from below the atom meets a trap, out of which it has to climb about 3.2 eV in r²SCAN+rVV10, more than the barrier from that side. In r²SCAN+rVV10 the cell's moment is 2 μB at the upper landing and 0 at the top, so the barrier assumes that the spin changes freely on the way.", "r²SCAN+rVV10": 3.1, "HSE06+rVV10": 2.67, "rev-vdW-DF2": 3.06, "RPBE": 3.15}, {"member": "Nb", "note": "A trap lies on the path, out of which the atom has to climb about 4.2 eV in r²SCAN+rVV10, more than the barrier from above. On the way from below the atom meets a trap, out of which it has to climb about 3.2 eV in r²SCAN+rVV10, more than the barrier from that side. In r²SCAN+rVV10 the cell's moment is 3 μB at the upper landing and 1 at the top, so the barrier assumes that the spin changes freely on the way.", "r²SCAN+rVV10": 2.53, "HSE06+rVV10": 2.24, "rev-vdW-DF2": 2.38, "RPBE": 2.45}, {"member": "Mo", "note": "A trap lies on the path, out of which the atom has to climb about 2.4 eV in r²SCAN+rVV10, more than the barrier from above. On the way from below the atom meets a trap, out of which it has to climb about 3.2 eV in r²SCAN+rVV10, more than the barrier from that side. In r²SCAN+rVV10 the cell's moment is 4 μB at the upper landing and 0 at the top, so the barrier assumes that the spin changes freely on the way.", "r²SCAN+rVV10": 2.26, "HSE06+rVV10": 1.78, "rev-vdW-DF2": 1.89, "RPBE": 2.34}, {"member": "Ru", "note": "In r²SCAN+rVV10 the cell's moment is 2 μB at the upper landing and 0 at the top, so the barrier assumes that the spin changes freely on the way.", "r²SCAN+rVV10": 2.82, "HSE06+rVV10": 2.53, "rev-vdW-DF2": 2.56, "RPBE": 3.0}, {"member": "Rh", "r²SCAN+rVV10": 3.5, "HSE06+rVV10": 3.36, "rev-vdW-DF2": 3.32, "RPBE": 3.66}, {"member": "Pd", "note": "The top is a crossing of two electronic states, and not a smooth saddle. Other functionals would put that crossing elsewhere, so their single points there are probably too low.", "r²SCAN+rVV10": 5.16, "HSE06+rVV10": 4.83, "rev-vdW-DF2": 5.11, "RPBE": 5.58}, {"member": "Ag", "r²SCAN+rVV10": 6.15, "HSE06+rVV10": 5.78, "rev-vdW-DF2": 6.18, "RPBE": 6.71}, {"member": "In", "r²SCAN+rVV10": 6.87, "HSE06+rVV10": 6.18, "rev-vdW-DF2": 7.01, "RPBE": 7.29}, {"member": "Sn", "note": "In r²SCAN+rVV10 the cell's moment is 2 μB at the upper landing and 0 at the top, so the barrier assumes that the spin changes freely on the way.", "r²SCAN+rVV10": 5.94, "HSE06+rVV10": 5.3, "rev-vdW-DF2": 5.94, "RPBE": 5.97}, {"member": "Sb", "note": "In r²SCAN+rVV10 the cell's moment is 3 μB at the upper landing and 1 at the top, so the barrier assumes that the spin changes freely on the way.", "r²SCAN+rVV10": 6.28, "HSE06+rVV10": 5.47, "rev-vdW-DF2": 6.0, "RPBE": 6.55}, {"member": "Cs", "r²SCAN+rVV10": 13.55, "HSE06+rVV10": 12.54, "rev-vdW-DF2": 13.03, "RPBE": 13.65}, {"member": "Hf", "note": "On the way from below the atom meets a trap, out of which it has to climb about 2.9 eV in r²SCAN+rVV10, more than the barrier from that side. In r²SCAN+rVV10 the cell's moment is 2 μB at the upper landing and 0 at the top, so the barrier assumes that the spin changes freely on the way.", "r²SCAN+rVV10": 2.77, "HSE06+rVV10": 2.19, "rev-vdW-DF2": 2.91, "RPBE": 3.1}, {"member": "Ta", "note": "From below the atom can stop at a height of -2.4 Å, but a way that never rises more than 0.1 eV above that leads on to a minimum that is 0.51 eV lower, in r²SCAN+rVV10 on the coarser k-mesh. So that minimum is taken as the landing. A trap lies on the path, out of which the atom has to climb about 4.2 eV in r²SCAN+rVV10, more than the barrier from above. On the way from below the atom meets a trap, out of which it has to climb about 3.5 eV in r²SCAN+rVV10, more than the barrier from that side.", "r²SCAN+rVV10": 2.29, "HSE06+rVV10": 2.28, "rev-vdW-DF2": 2.24, "RPBE": 2.13}, {"member": "W", "note": "A trap lies on the path, out of which the atom has to climb about 3.7 eV in r²SCAN+rVV10, more than the barrier from above. In r²SCAN+rVV10 the cell's moment is 4 μB at the upper landing and 0 at the top, so the barrier assumes that the spin changes freely on the way. At the landing from below the guest has pulled one of the sheet's atoms from its place, so the opening has changed.", "r²SCAN+rVV10": 1.78, "HSE06+rVV10": 1.33, "rev-vdW-DF2": 1.48, "RPBE": 1.68}, {"member": "Re", "note": "From below the atom can stop at a height of -2.8 Å, but a way that never rises more than 0.1 eV above that leads on to a minimum that is 1.85 eV lower, in r²SCAN+rVV10 on the coarser k-mesh, if the spin changes freely. So that minimum is taken as the landing. A trap lies on the path, out of which the atom has to climb about 2.4 eV in r²SCAN+rVV10, more than the barrier from above.", "r²SCAN+rVV10": 1.57, "HSE06+rVV10": 1.05, "rev-vdW-DF2": 1.59, "RPBE": 1.75}, {"member": "Ir", "r²SCAN+rVV10": 2.28, "HSE06+rVV10": 2.04, "rev-vdW-DF2": 2.3, "RPBE": 2.6}, {"member": "Pt", "r²SCAN+rVV10": 4.67, "HSE06+rVV10": 4.21, "rev-vdW-DF2": 4.71, "RPBE": 5.17}, {"member": "Au", "r²SCAN+rVV10": 5.74, "HSE06+rVV10": 5.25, "rev-vdW-DF2": 5.83, "RPBE": 6.45}, {"member": "Pb", "note": "In r²SCAN+rVV10 the cell's moment is 2 μB at the upper landing and 0 at the top, so the barrier assumes that the spin changes freely on the way.", "r²SCAN+rVV10": 7.02, "HSE06+rVV10": 6.01, "rev-vdW-DF2": 7.01, "RPBE": 7.44}, {"member": "Bi", "note": "In r²SCAN+rVV10 the cell's moment is 3 μB at the upper landing and 1 at the top, so the barrier assumes that the spin changes freely on the way.", "r²SCAN+rVV10": 7.51, "HSE06+rVV10": 6.61, "rev-vdW-DF2": 7.1, "RPBE": 7.66}], "agreement": {"margin": 0.1, "all methods": {"on_each_member's_sign": {"agree": 35, "disagree": 0}, "on_each_pair's_order": {"agree": 536, "disagree": 30, "too_close_to_tell": 29}}, "HSE06+rVV10 against r²SCAN+rVV10": {"on_each_member's_sign": {"agree": 35, "disagree": 0}, "on_each_pair's_order": {"agree": 566, "disagree": 7, "too_close_to_tell": 22}, "mean_difference": -0.377, "mean_absolute_difference_as_percent_of_the_mean_size": 8.7, "mean_absolute_difference_in_changes_between_members_as_percent_of_their_mean_size": 12.7}, "rev-vdW-DF2 against r²SCAN+rVV10": {"on_each_member's_sign": {"agree": 35, "disagree": 0}, "on_each_pair's_order": {"agree": 562, "disagree": 11, "too_close_to_tell": 22}, "mean_difference": -0.104, "mean_absolute_difference_as_percent_of_the_mean_size": 4.1, "mean_absolute_difference_in_changes_between_members_as_percent_of_their_mean_size": 10.1}, "RPBE against r²SCAN+rVV10": {"on_each_member's_sign": {"agree": 35, "disagree": 0}, "on_each_pair's_order": {"agree": 562, "disagree": 14, "too_close_to_tell": 19}, "mean_difference": 0.159, "mean_absolute_difference_as_percent_of_the_mean_size": 4.7, "mean_absolute_difference_in_changes_between_members_as_percent_of_their_mean_size": 10.1}}}, {"quantity": "the atom's binding energy in the deepest minimum that was found at the opening with the sheet's atoms in their places, from the free atom (positive where it binds), in eV", "methods_and_checks": ["Plane-wave PAW DFT in our DFT code, on a neutral, free-standing sheet. r²SCAN+rVV10 (in TaS₂ and NbS₂, rev-vdW-DF2) relaxed the minima and paths, which the learned potential PET-MAD-S 1.6 proposed, and the other functionals are single points at its structures. The barriers are unchecked, as we found no measured one for a metal's passage through a known opening. Against related measurements, mostly on supported sheets or bulk crystals, r²SCAN+rVV10 missed two of our marks. Taking a top under the free atom's energy plus 0.3 eV as passable, it gave 4 of 5 reported outcomes (3 of them inferred with DFT's help), but not the only one that was blocked, Au at bilayer silica. For K on graphene it gave a binding 46% (0.46 eV) stronger, and a height just over 7% lower, than those on graphite, against marks of 25% and 7%. It met our marks on 6 bond lengths in graphene's holes (1.2% off on average; 4 are EXAFS fits of N-doped carbon powders) and on adatoms' sites and magnetism (5 of 6 right, but not Co's site). The search can miss a lower path or minimum. A second one, with other random starts and twice the effort, moved 5 of 58 random cases' barriers by over 0.1 eV: one down by 0.4 eV (53%), and four up by 8 to 14%. Another learned potential led DFT to a barrier over 0.1 eV lower in 2 of 27 (by 4 to 5%), and to such a deeper minimum in 1 of 28 (by 7% of its binding). Cells about twice as large moved 10 barriers by 0.05 eV on average (1.5% of their mean, but 45% of the smallest), and their binding energies by up to 7%, though the cases that depend most on the k-mesh weren't among them. In 4 cases VASP, on the same structures, differed by up to 0.02 eV in the barrier (at most 8%) and up to 0.13 eV in the binding energy (29% of that one)."], "members": [{"member": "Li", "r²SCAN+rVV10": 2.34, "HSE06+rVV10": 2.37, "rev-vdW-DF2": 2.15, "RPBE": 1.79}, {"member": "Na", "r²SCAN+rVV10": 1.91, "HSE06+rVV10": 1.88, "rev-vdW-DF2": 1.58, "RPBE": 1.22}, {"member": "Al", "r²SCAN+rVV10": 2.34, "HSE06+rVV10": 2.47, "rev-vdW-DF2": 2.21, "RPBE": 1.55}, {"member": "K", "r²SCAN+rVV10": 2.41, "HSE06+rVV10": 2.37, "rev-vdW-DF2": 2.07, "RPBE": 1.6}, {"member": "Ca", "note": "The finer k-mesh moved r²SCAN+rVV10's binding energy from 2.92 to 2.66 eV, so it probably depends on the cell's size too. On that mesh the guest leaves a band partly filled, which at this coverage costs an energy that a lone atom wouldn't pay.", "r²SCAN+rVV10": 2.66, "HSE06+rVV10": 2.47, "rev-vdW-DF2": 2.05, "RPBE": 1.34}, {"member": "Ti", "note": "In r²SCAN+rVV10 a minimum with an atom of the sheet out of its place lies 0.78 eV deeper.", "r²SCAN+rVV10": 3.39, "HSE06+rVV10": 3.34, "rev-vdW-DF2": 3.78, "RPBE": 2.99}, {"member": "V", "r²SCAN+rVV10": 2.66, "HSE06+rVV10": 2.5, "rev-vdW-DF2": 2.91, "RPBE": 2.15}, {"member": "Cr", "note": "The path crosses the sheet about 3.6 Å from the defect's middle, and so beside the opening.", "r²SCAN+rVV10": 1.53, "HSE06+rVV10": 1.48, "rev-vdW-DF2": 1.63, "RPBE": 0.93}, {"member": "Fe", "r²SCAN+rVV10": 2.1, "HSE06+rVV10": 1.06, "rev-vdW-DF2": 2.32, "RPBE": 1.61}, {"member": "Ni", "r²SCAN+rVV10": 3.27, "HSE06+rVV10": 2.3, "rev-vdW-DF2": 3.41, "RPBE": 2.65}, {"member": "Cu", "r²SCAN+rVV10": 1.79, "HSE06+rVV10": 1.4, "rev-vdW-DF2": 1.34, "RPBE": 0.77}, {"member": "Zn", "r²SCAN+rVV10": 0.4, "HSE06+rVV10": 0.35, "rev-vdW-DF2": 0.27, "RPBE": -0.23}, {"member": "Ga", "r²SCAN+rVV10": 1.88, "HSE06+rVV10": 1.98, "rev-vdW-DF2": 1.73, "RPBE": 1.04}, {"member": "Sr", "note": "The finer k-mesh moved r²SCAN+rVV10's binding energy from 3.05 to 2.78 eV, so it probably depends on the cell's size too. On that mesh the guest leaves a band partly filled, which at this coverage costs an energy that a lone atom wouldn't pay.", "r²SCAN+rVV10": 2.78, "HSE06+rVV10": 2.65, "rev-vdW-DF2": 2.07, "RPBE": 1.33}, {"member": "Y", "r²SCAN+rVV10": 4.01, "HSE06+rVV10": 4.26, "rev-vdW-DF2": 3.8, "RPBE": 2.97}, {"member": "Zr", "note": "In r²SCAN+rVV10 a minimum with an atom of the sheet out of its place lies 0.97 eV deeper.", "r²SCAN+rVV10": 4.15, "HSE06+rVV10": 4.57, "rev-vdW-DF2": 4.46, "RPBE": 3.51}, {"member": "Nb", "note": "In r²SCAN+rVV10 a minimum with an atom of the sheet out of its place lies 1.7 eV deeper.", "r²SCAN+rVV10": 3.3, "HSE06+rVV10": 3.52, "rev-vdW-DF2": 3.71, "RPBE": 2.64}, {"member": "Mo", "r²SCAN+rVV10": 2.52, "HSE06+rVV10": 2.59, "rev-vdW-DF2": 3.28, "RPBE": 2.08}, {"member": "Ru", "r²SCAN+rVV10": 2.87, "HSE06+rVV10": 2.49, "rev-vdW-DF2": 3.21, "RPBE": 2.29}, {"member": "Rh", "r²SCAN+rVV10": 2.99, "HSE06+rVV10": 2.62, "rev-vdW-DF2": 3.3, "RPBE": 2.38}, {"member": "Pd", "note": "The top is a crossing of two electronic states, and not a smooth saddle. Other functionals would put that crossing elsewhere, so their single points there are probably too low.", "r²SCAN+rVV10": 2.66, "HSE06+rVV10": 2.15, "rev-vdW-DF2": 2.35, "RPBE": 1.55}, {"member": "Ag", "r²SCAN+rVV10": 0.93, "HSE06+rVV10": 0.76, "rev-vdW-DF2": 0.73, "RPBE": 0.11}, {"member": "In", "r²SCAN+rVV10": 1.86, "HSE06+rVV10": 1.94, "rev-vdW-DF2": 1.67, "RPBE": 0.93}, {"member": "Sn", "r²SCAN+rVV10": 1.37, "HSE06+rVV10": 1.32, "rev-vdW-DF2": 1.41, "RPBE": 0.62}, {"member": "Sb", "r²SCAN+rVV10": 0.39, "HSE06+rVV10": 0.42, "rev-vdW-DF2": 0.46, "RPBE": -0.11}, {"member": "Cs", "r²SCAN+rVV10": 2.7, "HSE06+rVV10": 2.69, "rev-vdW-DF2": 2.34, "RPBE": 1.74}, {"member": "Hf", "note": "In r²SCAN+rVV10 a minimum with an atom of the sheet out of its place lies 1.04 eV deeper.", "r²SCAN+rVV10": 4.49, "HSE06+rVV10": 4.64, "rev-vdW-DF2": 4.3, "RPBE": 3.39}, {"member": "Ta", "note": "In r²SCAN+rVV10 a minimum with an atom of the sheet out of its place lies 1.21 eV deeper.", "r²SCAN+rVV10": 4.97, "HSE06+rVV10": 5.09, "rev-vdW-DF2": 4.86, "RPBE": 3.94}, {"member": "W", "note": "In r²SCAN+rVV10 a minimum with an atom of the sheet out of its place lies 0.82 eV deeper. At the landing from below the guest has pulled one of the sheet's atoms from its place, so the opening has changed.", "r²SCAN+rVV10": 4.33, "HSE06+rVV10": 4.46, "rev-vdW-DF2": 4.79, "RPBE": 3.58}, {"member": "Re", "r²SCAN+rVV10": 3.47, "HSE06+rVV10": 3.25, "rev-vdW-DF2": 3.58, "RPBE": 2.5}, {"member": "Ir", "note": "In r²SCAN+rVV10 a minimum with an atom of the sheet out of its place lies 0.15 eV deeper.", "r²SCAN+rVV10": 3.21, "HSE06+rVV10": 3.02, "rev-vdW-DF2": 3.47, "RPBE": 2.47}, {"member": "Pt", "r²SCAN+rVV10": 3.12, "HSE06+rVV10": 2.87, "rev-vdW-DF2": 3.09, "RPBE": 2.16}, {"member": "Au", "r²SCAN+rVV10": 1.04, "HSE06+rVV10": 0.8, "rev-vdW-DF2": 0.9, "RPBE": 0.32}, {"member": "Pb", "r²SCAN+rVV10": 1.31, "HSE06+rVV10": 1.27, "rev-vdW-DF2": 1.37, "RPBE": 0.58}, {"member": "Bi", "r²SCAN+rVV10": 0.47, "HSE06+rVV10": 0.49, "rev-vdW-DF2": 0.55, "RPBE": -0.07}], "agreement": {"margin": 0.1, "all methods": {"on_each_member's_sign": {"agree": 32, "disagree": 2, "too_close_to_tell": 1}, "on_each_pair's_order": {"agree": 495, "disagree": 53, "too_close_to_tell": 47}}, "HSE06+rVV10 against r²SCAN+rVV10": {"on_each_member's_sign": {"agree": 35, "disagree": 0}, "on_each_pair's_order": {"agree": 525, "disagree": 24, "too_close_to_tell": 46}, "mean_difference": -0.108, "mean_absolute_difference_as_percent_of_the_mean_size": 8.3, "mean_absolute_difference_in_changes_between_members_as_percent_of_their_mean_size": 23.1}, "rev-vdW-DF2 against r²SCAN+rVV10": {"on_each_member's_sign": {"agree": 35, "disagree": 0}, "on_each_pair's_order": {"agree": 530, "disagree": 21, "too_close_to_tell": 44}, "mean_difference": -0.0134, "mean_absolute_difference_as_percent_of_the_mean_size": 10.4, "mean_absolute_difference_in_changes_between_members_as_percent_of_their_mean_size": 27.2}, "RPBE against r²SCAN+rVV10": {"on_each_member's_sign": {"agree": 32, "disagree": 2, "too_close_to_tell": 1}, "on_each_pair's_order": {"agree": 531, "disagree": 22, "too_close_to_tell": 42}, "mean_difference": -0.78, "mean_absolute_difference_as_percent_of_the_mean_size": 31.2, "mean_absolute_difference_in_changes_between_members_as_percent_of_their_mean_size": 20.8}}}]}